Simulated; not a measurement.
{"formula": "HfTiNi4Al2", "space_group": "P4/mmm", "property": "Bader charges", "method": {"name": "r²SCAN, with Bader's analysis of the density", "program": "our DFT code", "known_error": "In our tests on over 100 crystals, our DFT code's and VASP's mean charges of an element differed by 0.01 e in the median, and by about 0.3 e at most, in perchlorates, where our DFT code's match a calculation with all the electrons."}, "notes": ["Sites are numbered by element in the order of the structure's list, and are given only where an element's atoms differ by 0.05 e or more.", "A Bader charge is not an oxidation state: in a salt it's usually smaller, and in an alloy it also counts how the atoms share the space.", "Our own script averages the atoms' charges, and gives any maximum of the density on a bond between two like atoms of a non-metal or metalloid to those atoms.", "Electrons between the atoms, as in an electride, count as an atom's unless the density has a maximum there.", "The values leave out spin–orbit coupling."], "structure": {"cell": {"a": 4.194, "c": 5.98}, "sites": [["Hf", "1a", 0, 0, 0], ["Ti", "1d", 0.5, 0.5, 0.5], ["Ni", "4i", 0, 0.5, 0.2647], ["Al", "1b", 0, 0, 0.5], ["Al", "1c", 0.5, 0.5, 0]], "relaxed_in": "r²SCAN", "starting_structure": "a calculated one from the Open Quantum Materials Database"}, "values": {"mean_charges_e": {"Hf": 1.54, "Ti": 1.41, "Ni": -1.44, "Al": 1.4}, "charges_of_unlike_sites_e": {"Al1": 1.62, "Al2": 1.19}, "mean_basin_volumes_Å3": {"Hf": 12.8, "Ti": 9.4, "Ni": 16.7, "Al": 8.1}}, "ground_state": {"method": "r²SCAN", "program": "our DFT code", "energy_above_hull_meV_per_atom": 10, "magnetic_order": "none"}, "run_times": {"this_property": ["Our DFT code, r²SCAN single point with Bader charges (8 atoms, 810 k-points): 26 s on 4 vCPUs (AMD EPYC)."]}}